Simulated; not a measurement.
{"formula": "K3CoRh2Se6", "space_group": "C2/m", "property": "effective masses", "method": {"name": "r²SCAN without spin–orbit coupling or phonons, as the bare bands' conductivity masses, averaged over each edge's carriers at 300 K", "program": "The DFT code and BoltzTraP2 26.3.1", "known_error": "We have no test on the edges of a gap that may lie between d levels, whose masses depend strongly on the functional."}, "notes": ["A carrier's mass is the harmonic mean over directions.", "The distance to the next band is the least at one k-point, among the states within 0.1 eV of the edge.", "Coordinates of k are in the reciprocal axes of the conventional cell."], "caution": "Some of these results are doubtful; see the notes after them.", "values": {"electron_mass_mₑ": 0.43, "electron_masses_by_direction_mₑ": {"along a": 0.36, "along b": 0.37, "normal to the ab plane": 0.72}, "electron_density_of_states_mass_mₑ": 1.4, "effective_density_of_conduction_states_at_300_K_per_cm3": 4.4e+19, "conduction_bottom_at": "near k = (0.51, 0, −0.47)", "distance_to_the_next_conduction_band_eV": 0.18, "hole_mass_mₑ": 1.7, "hole_masses_by_direction_mₑ": {"along b": 1.3, "along a": 1.4, "normal to the ab plane": 3.4}, "hole_density_of_states_mass_mₑ": 6.6, "effective_density_of_valence_states_at_300_K_per_cm3": 4.2e+20, "valence_top_at": "near k = (0, 0.43, 0.5)", "distance_to_the_next_valence_band_eV": 0.0}, "structure": {"cell": {"a": 6.573, "b": 11.385, "c": 7.488, "beta": 107.01}, "sites": [["K", "2a", 0, 0, 0], ["K", "4g", 0, 0.3299, 0], ["Co", "2d", 0, 0.5, 0.5], ["Rh", "4h", 0, 0.1666, 0.5], ["Se", "4i", 0.2317, 0, 0.6698], ["Se", "8j", 0.2186, 0.3376, 0.6686]], "relaxed_in": "r²SCAN", "starting_structure": "a calculated one from the Alexandria database"}, "ground_state": {"method": "r²SCAN", "program": "dft", "energy_above_hull_meV_per_atom": 37, "magnetic_order": "none"}, "notes_on_the_results": {"notes": ["The valence band comes within 0.02 eV of its top at a point near k = (0.25, 0, 0.42) too.", "HSE06 puts the valence top at Γ, so the holes' masses may differ from these.", "The remaining notes are on the crystal's structure and ground state.", "At its size, the gap in r²SCAN is typically 20 to 40% too narrow, by our tests, and can be under half the real one."]}, "run_times": {"this_property": ["r²SCAN single point with band energies, 6 runs (12 atoms, 32 k-points): from 5 s (bands at 63 k-points) to 47 s (bands at 259 k-points) on 16 vCPUs, summing to 2.1 min.", "r²SCAN single point with band energies (12 atoms, 32 k-points, bands at 2 k-points): 17 s on 4 vCPUs (Intel Xeon).", "BoltzTraP2, band interpolation and Boltzmann transport (12 atoms, 7 bands, 749 irreducible k-points): 27 s on 4 vCPUs (AMD EPYC).", "Together these used 37 vCPU-minutes."]}}